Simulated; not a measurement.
{"formula": "ZnInAsTe", "space_group": "R3m", "property": "dielectric response", "method": {"name": "r²SCAN perturbation theory for the field, and r²SCAN+rVV10 finite displacements for the vibrations, at 0 K", "program": "dft", "known_error": "In our tests against measurements, in r²SCAN, electronic permittivities of main-group and closed-shell compounds were typically 4% too high (65 crystals), and static ones under 20 were 4% off (85, mostly measured at room temperature)."}, "notes": ["In our tests on crystals that have gaps under 1.5 eV and no Pb or Bi, the electronic permittivity was up to 40% off.", "The indices and the reflectance, at normal incidence, hold well below the gap and above the vibrations, and the polarisability is by Clausius and Mossotti's relation. A single permittivity is a mean over directions, and the single index and the reflectance follow from the mean electronic permittivity. The principal indices are listed lowest first, and the birefringence is their spread.", "Tensors have x along a and y in the plane of a and b, and a Born tensor is that of the atom at its site's listed position, with a row for each direction of the field.", "The listed frequencies are harmonic, at Γ and transverse, with each degenerate set given once. Stability away from Γ wasn't calculated.", "The static permittivity is for a cell that keeps its shape, so it leaves out any part from a piezoelectric strain.", "The values leave out spin–orbit coupling.", "The remaining notes are on the crystal's structure and ground state.", "Without spin–orbit coupling, a narrow gap in r²SCAN+rVV10 of a compound of Sb, Te, Hg or Tl can be too wide as well as too narrow.", "With spin–orbit coupling a gap in r²SCAN+rVV10 is usually too narrow, so it needn't be nearer the real one than the gap without."], "caution": "Some of these results are doubtful; see the notes after them.", "structure": {"cell": {"a": 4.303, "c": 21.095}, "sites": [["Zn", "3a", 0, 0, 0], ["In", "3a", 0, 0, 0.4875], ["As", "3a", 0, 0, 0.1149], ["Te", "3a", 0, 0, 0.6227]], "relaxed_in": "r²SCAN+rVV10", "starting_structure": "a calculated one, made by putting other elements into a structure from the Materials Project or the Crystallography Open Database and relaxing it with the learned potential PET-OMat"}, "values": {"static_permittivity": 12.9, "electronic_permittivity": 10.2, "ionic_permittivity": 2.74, "refractive_index": 3.19, "principal_refractive_indices": [3.165, 3.204, 3.204], "birefringence": 0.039, "reflectance_below_the_gap": 0.273, "electronic_polarisability_Å3_per_formula_unit": 20.3, "static_permittivity_tensor": [[12.9, 0, 0], [0, 12.9, 0], [0, 0, 12.9]], "electronic_permittivity_tensor": [[10.3, 0, 0], [0, 10.3, 0], [0, 0, 10.0]], "born_charges_e": [{"site": "Zn", "mean": 1.95, "tensor": [[1.92, 0, 0], [0, 1.92, 0], [0, 0, 2.0]]}, {"site": "In", "mean": 2.63, "tensor": [[2.61, 0, 0], [0, 2.61, 0], [0, 0, 2.67]]}, {"site": "As", "mean": -2.36, "tensor": [[-2.49, 0, 0], [0, -2.49, 0], [0, 0, -2.11]]}, {"site": "Te", "mean": -2.21, "tensor": [[-2.04, 0, 0], [0, -2.04, 0], [0, 0, -2.56]]}], "infrared_active_frequencies_cm-1": [42, 149, 159, 170, 223, 229], "permittivity_that_each_adds": [0.06, 0.09, 0.51, 0.87, 0.84, 0.37], "other_optical_frequencies_cm-1": [], "highest_polar_longitudinal_frequency_cm-1": 243}, "ground_state": {"method": "r²SCAN+rVV10", "program": "dft", "energy_above_hull_meV_per_atom": 10, "magnetic_order": "none"}, "notes_on_the_results": {"notes": ["The least direct gap is only 0.66 eV in r²SCAN, whose gaps are usually too narrow, so the electronic permittivity and the figures that follow from it may be too large. In our tests r²SCAN's ε∞ was 7% above measurement in GaAs, but 29% in Cu₂O, whose band edge has d states.", "Of the 2.74 that the ions add to the mean permittivity, 0.87 comes from the vibration at 170 cm⁻¹ (kinetic energy 64% Zn and 36% Te), 0.84 from that at 223 cm⁻¹ (63% As and 37% In) and 0.51 from that at 159 cm⁻¹ (66% In and 29% Te). The polar vibrations' mean frequency, weighted by what each adds and taken over inverse squares, is 185 cm⁻¹. That leaves out those under 149 cm⁻¹, which together add only 0.06.", "The lowest optical vibration's kinetic energy is 33% In, 31% Te, 18% Zn and 18% As, and the highest one's 55% As and 44% Zn."]}, "run_times": {"this_property": ["r²SCAN+rVV10 finite-difference Γ-point phonons with their ground state (4 atoms, 392 k-points): 39 s on 16 vCPUs (Intel Xeon).", "r²SCAN DFPT permittivity and Born charges with their ground state (4 atoms, 392 k-points, 392-point k-mesh for the density and further k-points of its own for the field's response): 95 s on 4 vCPUs (AMD EPYC 9R45).", "Together these used 17 vCPU-minutes."]}}